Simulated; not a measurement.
{"formula": "CaCO3", "space_group": "P-1", "property": "band gap under pressure", "method": {"name": "r²SCAN, from cells of slightly less and more volume with the shape and atoms relaxed, at 0 K", "program": "dft", "known_error": "In our tests of r²SCAN on nine mostly stiff crystals without moments, the gap's dE/d ln V was on average 1.0 eV from the measured one and its dE/dP 7 meV per GPa, though a soft crystal's error per GPa can be many times that."}, "notes": ["The remaining notes are on the crystal's structure and ground state.", "The gap in r²SCAN is typically 20 to 30% too narrow, by our tests."], "caution": "Some of these results are doubtful; see the notes after them.", "values": {"gap_slope_with_pressure_meV_per_GPa": -3.8, "gap_slope_with_log_volume_eV": 0.21, "least_direct_gap_slope_with_log_volume_eV": 0.07, "hydrostatic_bulk_modulus_GPa": 55.3}, "measured": ["Measured on CaCO3 (calcite, R-3c): bulk modulus 71 GPa.", "Measured on CaCO3 (R-3c): bulk modulus 73.5 GPa.", "Measured on CaCO3 (calcite, R-3c): bulk modulus 76.8 GPa."], "structure": {"cell": {"a": 3.838, "b": 5.016, "c": 6.528, "alpha": 95.61, "beta": 106.39, "gamma": 90.37}, "sites": [["Ca", "2i", 0.1021, 0.3148, 0.2566], ["C", "2i", 0.4937, 0.198, 0.7489], ["O", "2i", 0.2033, 0.7334, 0.1098], ["O", "2i", 0.3176, 0.3827, 0.6415], ["O", "2i", 0.3809, 0.9534, 0.7098]], "relaxed_in": "r²SCAN", "starting_structure": "a calculated one from the Materials Project"}, "ground_state": {"method": "r²SCAN", "program": "dft", "energy_above_hull_meV_per_atom": 7, "band_gap_eV": 5.49, "magnetic_order": "none"}, "notes_on_the_results": {"notes": ["With 2% less and more volume (steps of 0.02 in ln V), and the shape and atoms relaxed, the pressure changes by +1.13 and −1.09 GPa, which is a bulk modulus of 55.3 GPa. Each 1% of volume changes a by 0.15%, b by 0.29% and c by 0.62%, and the angles too.", "The r²SCAN gap changes by −3 meV when squeezed and by +6 meV when stretched, so dE/d ln V is 0.21 eV and dE/dP is −3.8 meV per GPa. The two sides differ, so that slope is rough.", "The least direct gap changes by −3 meV when squeezed and by −1 meV when stretched, so its dE/d ln V is 0.07 eV and its dE/dP is −1.2 meV per GPa. The two sides differ, so that slope is rough.", "A slope of under 1 eV in the volume is within the method's error, so even its sign is unsure.", "The remaining notes are on the crystal's structure and ground state.", "The crystal lies 7 meV per atom above another structure of this formula, a measured one (COD 9000965) in space group R-3c."]}, "run_times": {"this_property": ["r²SCAN relaxation in a fixed cell, 11 runs (10 atoms, 320 k-points): from 11 s (3 steps) to 20 s (5 steps) on 16 vCPUs (AMD EPYC), summing to 2.6 min.", "r²SCAN single point with band energies, 3 runs (10 atoms, 84 k-points, bands at 134 k-points): 19 to 20 s each on 4 vCPUs (AMD EPYC), summing to 58 s.", "Together these used 45 vCPU-minutes."]}}